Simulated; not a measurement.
{"step": "Si–H + H in a bond of the channel → bare Si + H₂, in a cell of charge −1", "site": "a dangling bond on Si, backed by two Si and one O", "place": "0.6 Å into the Si from interface 1, the upper (001) face of Si under Al₂O₃", "stack": "Al₂O₃ on Si(001)", "series": ["H that takes the H off one passivated site (at H114, a dangling bond on Si, backed by two Si and one O) in a stack of Al₂O₃ on Si(001), by that H", "the step X–H + H in a bond of the channel → bare X + H₂, in a cell of charge −1 (X is the site's own atom), at the dangling bonds in a stack of Al₂O₃ on Si(001)"], "model": "The clean cell has 255 atoms and is 10.9 × 10.9 Å in the plane. It repeats 17 Å of Si and 15 Å of amorphous Al₂O₃, with no vacuum. The cell is a periodic stack of 17 Å of Si(001), at its own r²SCAN lattice in the plane, and 15 Å of amorphous Al₂O₃, of about 3.2 g/cm³. The channel's two faces have 24 Si–O and 4 Si–H bonds, and 2 Si–Si between their own atoms. The film has just enough oxygen to close every shell. The learned potentials NEP89 and PET-MAD melted the film and cooled it over about 110 ps, with restraints that kept the faces' chosen bonds, the layers and a small dipole, and kept it from crystallising. It was chosen from several such quenches for a clean gap and a weak field in the channel, in r²SCAN. r²SCAN made and undid 12 defects in it, to let it settle, and relaxed its atoms and its period. A real interface has many local structures, and this is only one model. The disorder of so small a cell leaves a built-in field of about 0.7 V/nm in the film, in HSE06, which shifts its levels with depth.", "method": "Plane-wave PAW DFT in our DFT code, with waves that fade out about a cutoff of 510 eV and end at 561, the one k-point (¼, ¼, ¼) and 0.01 eV of Gaussian smearing. A model of springs sketched routes for this step, with its possible partners and the sides from which they meet. A learned potential followed those, and proposed 4 routes. The meta-GGA r²SCAN took a single point at each one's top, and relaxed the ends of the lowest 3, with all atoms free in a fixed lattice. It ran a climbing-image nudged elastic band of five inner images on 1 of them. The screened hybrid HSE06 then relaxed that route's ends and band again. The values in the double range-separated hybrid HISS are single points on HSE06's structures. A charge's periodic images are removed by this study's own solution of Komsa and Pasquarello's model for layered dielectrics. A band edge is the bulk's in the same functional, lined up by the potential in its layer. Every functional's start, top and end were solved with a search for lower electronic states. This is one step at one site of one model, and another mechanism can be lower. The energies have no vibrations, tunnelling or temperature.", "known_errors": "Against 10 measured activation energies of H₂'s reaction with dangling bonds and of the H's loss, with zero-point terms, HSE06 was 0.35 eV off on average (16% of their size). That missed our marks, but beat predicting no change between like cases. The others' mean misses were: HISS 0.36 eV (17%), r²SCAN 0.39 eV (18%). At the Si and Ge of a channel, its barriers counted from H₂ in the gas were on average 0.33 eV too low (21%), and its energies to free an H atom 0.48 eV too high (18%). Some of the measured barriers count from H₂ dissolved in the oxide, which could move that first error by 0.1 eV (6%) either way. Those are all in Si, SiGe, SiC or SiO₂, and no other material's, passivant's or step's energy was checked. This stack's HSE06 barrier for holes from Si into amorphous Al₂O₃, as a mean over its interfaces, is 0.44 eV (14%) under the median of 4 laboratories' measurements, which span 0.8 eV. This stack's HSE06 barrier for electrons from the valence edge of Si into amorphous Al₂O₃, as a mean over its interfaces, is 0.74 eV (22%) under the median of 2 laboratories' measurements. In 162 cases drawn at random, a wider search from another seed found a top over 0.1 eV lower in r²SCAN for 11, by up to 1.05 eV (65% of its barrier). In 124 cases, VASP's r²SCAN barrier on the same structures differed by 0.01 eV on average (0.9%). A site alone was relaxed once from the clean stack's structure, with no search for lower forms. ", "notes": ["In HSE06 and r²SCAN H257 starts on Si102 alone, and not midway in a bond."], "conventions": "The reaction energy is the end's less the start's. Each is this route's own local minimum, with the reactants or the products side by side, and their lowest form can lie well under it. Atoms keep their numbers in the clean stack, but for added ones and the site's own H, which follow those, and z runs across the layers. Each near atom is given in one periodic image, so a bond may cross the cell's edge. An IAO charge is an atom's charge in our DFT code's intrinsic atomic orbitals. This thin cell's gap is wider than the bulk's, so it can hold a carrier on atoms that it would leave in a thick layer.", "bonds_in_HSE06": {"broken": ["Si102–H257", "Si103–H256", "Al170–O251"], "formed": ["Si94–Si102", "O106–Al170", "H256–H257"]}, "barrier_eV": {"HSE06": 1.18, "HISS": 1.45, "r²SCAN": 1.04}, "reverse_barrier_eV": {"HSE06": 1.05, "HISS": 1.22, "r²SCAN": 1.01}, "reaction_energy_eV": {"HSE06": 0.13, "HISS": 0.23, "r²SCAN": 0.03}, "eV over the neutral dangling bond alone, H₂ in the gas and an electron at the conduction edge of Si": {"start": {"HSE06": -0.12, "HISS": -0.2, "r²SCAN": 0.0}, "top": {"HSE06": 1.05, "HISS": 1.25, "r²SCAN": 1.04}, "end": {"HSE06": 0.01, "HISS": 0.03, "r²SCAN": 0.03}}, "agreement_of_the_functionals": {"spread_of_the_barrier": "0.41 eV, or 35% of HSE06's barrier", "all_give_the_reaction_energy_one_sign": true}, "paths": {"HSE06": {"distance_along_it_angstrom": [0.0, 0.79, 1.66, 2.28, 3.16, 4.12, 5.05], "uncorrected_energy_eV": [0.0, 0.05, 0.24, 0.28, 1.22, 0.38, 0.2], "lengths_angstrom": {"Si93–H257": [2.81, 2.63, 2.57, 2.54, 2.51, 2.8, 3.43], "Si94–Si102": [3.24, 2.88, 2.76, 2.67, 2.55, 2.43, 2.44], "Si102–H257": [1.51, 1.54, 1.55, 1.55, 1.9, 2.65, 3.4], "Si103–H256": [1.48, 1.48, 1.48, 1.48, 1.75, 2.3, 2.66], "O106–Al170": [2.97, 2.86, 2.05, 1.93, 1.91, 1.98, 2.02], "Al170–O251": [1.82, 1.83, 2.34, 2.63, 2.71, 2.89, 2.89], "H256–H257": [2.32, 2.4, 2.43, 2.1, 1.04, 0.76, 0.75]}}, "r²SCAN": {"distance_along_it_angstrom": [0.0, 0.88, 1.63, 2.42, 3.15, 4.13, 5.12], "uncorrected_energy_eV": [0.0, 0.05, 0.18, 0.29, 1.07, 0.28, 0.09], "lengths_angstrom": {"Si93–H257": [2.81, 2.58, 2.55, 2.55, 2.52, 2.83, 3.55], "Si94–Si102": [3.23, 2.78, 2.7, 2.67, 2.55, 2.43, 2.44], "Si102–H257": [1.51, 1.55, 1.56, 1.56, 1.89, 2.66, 3.44], "Si103–H256": [1.48, 1.48, 1.48, 1.49, 1.75, 2.31, 2.74], "O106–Al170": [2.91, 2.81, 2.12, 1.91, 1.9, 1.96, 1.98], "Al170–O251": [1.83, 1.84, 2.23, 2.64, 2.7, 2.88, 2.89], "H256–H257": [2.34, 2.48, 2.47, 1.92, 1.03, 0.76, 0.75]}}}, "hydrogen's_vibrations_in_r²SCAN": {"moving_atoms_with_all_others_held": ["H256", "H257"], "harmonic_modes_per_cm": {"start": [651, 783, 801, 947, 2015, 2202], "top": ["850i", 618, 752, 1070, 1142, 1352], "end": [223, 261, 349, 420, 526, 4288]}, "zero_point_energy_to_add_eV": {"barrier": {"H": -0.153, "D": -0.108}, "reverse_barrier": {"H": -0.07, "D": -0.05}, "reaction_energy": {"H": -0.082, "D": -0.058}}}, "rates": {"about": "Estimates as (kT/h) exp(−barrier/kT), with any zero-point term above, and with no entropy or tunnelling. They are for atoms that already lie as at that end, so the supply of a reactant isn't in them. A barrier under 0.15 eV has none, nor has a path with no top between its ends, or an end that is held or that lies over a dip. The isotope ratio is from the harmonic partition functions of the modes above. An error of 0.1 eV is a factor of 18 at 125 °C, and of 6 at 400 °C.", "forward at 125 °C": {"log10_per_second": {"HSE06": -0.1, "HISS": -3.5, "r²SCAN": 1.7}, "spread_in_decades": 5.2, "rate_over_that_with_D_for_every_moving_H": 3.8}, "forward at 400 °C": {"log10_per_second": {"HSE06": 5.5, "HISS": 3.4, "r²SCAN": 6.5}, "spread_in_decades": 3.1, "rate_over_that_with_D_for_every_moving_H": 2.2}, "reverse at 125 °C": {"log10_per_second": {"HSE06": 0.5, "HISS": -1.6, "r²SCAN": 1.0}, "spread_in_decades": 2.6, "rate_over_that_with_D_for_every_moving_H": 3.5}, "reverse at 400 °C": {"log10_per_second": {"HSE06": 5.8, "HISS": 4.5, "r²SCAN": 6.1}, "spread_in_decades": 1.6, "rate_over_that_with_D_for_every_moving_H": 2.6}}, "electrons_in_HSE06": {"gap of Si, eV": 1.13, "start": {"iao_charges": {"H256": -0.1, "H257": -0.19, "Si103": 0.64, "Si93": -0.09, "Si102": 1.08}, "localised orbitals over the valence edge of Si": [{"eV": 0.54, "spin": "both", "filling": 1.0, "largest_shares": {"Si94": 0.29, "Si93": 0.06, "Si97": 0.05}}]}, "top": {"iao_charges": {"H256": 0.04, "H257": -0.19, "Si103": 0.31, "Si93": -0.1, "Si102": 1.02}, "localised orbitals over the valence edge of Si": [{"eV": 0.22, "spin": "both", "filling": 1.0, "largest_shares": {"Si103": 0.16, "Si93": 0.12, "H257": 0.1, "H256": 0.06}}]}, "end": {"iao_charges": {"H256": 0.04, "H257": -0.03, "Si103": 0.22, "Si93": -0.11, "Si102": 1.05}, "localised orbitals over the valence edge of Si": [{"eV": 0.01, "spin": "both", "filling": 1.0, "largest_shares": {"Si103": 0.3, "Al170": 0.08, "Si93": 0.07, "Si92": 0.06}}]}}, "ends_in_HSE06": {"start": [{"atom": "H256", "bonds_angstrom": {"Si103": 1.479}}, {"atom": "H257", "bonds_angstrom": {"Si102": 1.51}}, {"atom": "Si103", "bonds_angstrom": {"H256": 1.479, "O106": 1.664, "Si92": 2.319, "Si93": 2.349}, "bond_angles_degrees": [105.3, 106.8, 107.1, 110.1, 111.7, 115.5]}, {"atom": "Si93", "bonds_angstrom": {"Si102": 2.313, "Si103": 2.349, "Si85": 2.352, "Si88": 2.357}, "bond_angles_degrees": [91.8, 99.7, 99.9, 114.6, 114.7, 134.1]}, {"atom": "Si102", "bonds_angstrom": {"H257": 1.51, "O113": 1.586, "O107": 1.733, "Si93": 2.313}, "bond_angles_degrees": [92.0, 93.8, 102.2, 112.8, 121.9, 128.7]}], "end": [{"atom": "H256", "bonds_angstrom": {"H257": 0.75}}, {"atom": "H257", "bonds_angstrom": {"H256": 0.75}}, {"atom": "Si103", "bonds_angstrom": {"O106": 1.796, "Si92": 2.334, "Si93": 2.336}, "bond_angles_degrees": [104.0, 108.7, 112.0]}, {"atom": "Si93", "bonds_angstrom": {"Si103": 2.336, "Si85": 2.351, "Si88": 2.372, "Si102": 2.388}, "bond_angles_degrees": [101.1, 105.9, 108.5, 112.5, 114.4, 114.6]}, {"atom": "Si102", "bonds_angstrom": {"O113": 1.585, "O107": 1.73, "Si93": 2.388, "Si94": 2.438}, "bond_angles_degrees": [98.9, 99.9, 100.2, 113.3, 115.0, 129.2]}]}, "near_atoms_in_HSE06_angstrom": {"start": {"H257": [-0.2, -0.05, 0.34], "H256": [-0.79, 2.19, 0.41], "Si102": [1.27, -0.21, 0.03], "O107": [1.23, -1.94, 0.2], "Si93": [1.09, 1.06, -1.89], "O113": [2.2, 0.22, 1.24], "Si103": [-0.05, 2.76, -0.74], "Si101": [-0.17, -2.84, -0.22], "O233": [-0.33, 1.47, 2.58], "Si90": [-1.64, -1.73, -1.76], "Si85": [-0.29, -0.34, -3.18], "O183": [0.74, -0.98, 3.07], "O112": [-0.6, -2.87, 1.41], "Al161": [1.7, 0.59, 2.92], "Al202": [1.24, -2.33, 2.1], "Al170": [0.46, 2.97, 2.73], "O106": [1.11, 3.75, -0.07], "O109": [-3.62, -0.85, 0.88], "Si98": [-3.61, -0.92, -0.79], "Al219": [-1.87, 1.19, 3.28], "O238": [-3.27, 1.44, 2.31], "Si94": [3.68, -1.38, -1.79], "Si92": [-1.61, 3.82, -2.1], "Si88": [2.6, 2.37, -3.14], "O225": [-0.38, 4.41, 2.3], "Si104": [2.24, 4.93, -0.32], "O251": [0.32, 3.4, 4.49], "Si87": [-0.17, 5.22, -3.25]}, "top, those over 0.1 Å from the start": {"H257": [0.0, 0.0, 0.0], "H256": [-0.34, 0.98, 0.1], "Si102": [1.84, -0.44, -0.24], "Si93": [1.13, 1.02, -1.99], "O113": [2.3, 0.19, 1.14], "Si103": [-0.11, 2.5, -0.75], "O233": [-0.19, 1.53, 2.44], "Al161": [1.69, 0.65, 2.83], "Al170": [0.6, 2.98, 1.88], "O106": [1.06, 3.54, 0.12], "Al219": [-1.73, 1.28, 3.2], "O238": [-3.17, 1.48, 2.24], "Si94": [3.62, -1.51, -1.71], "Si92": [-1.65, 3.71, -2.01], "Si104": [2.18, 4.82, -0.24], "O251": [0.35, 3.55, 4.52], "Si87": [-0.27, 5.14, -3.2]}, "end, those over 0.1 Å from the start": {"H257": [-1.2, -0.31, 0.45], "H256": [-0.85, 0.35, 0.58], "Si102": [2.12, -0.48, -0.28], "Si93": [1.04, 1.0, -1.81], "O113": [2.37, 0.17, 1.15], "Si103": [-0.12, 2.62, -0.59], "O233": [-0.17, 1.48, 2.51], "Al161": [1.67, 0.67, 2.83], "Al170": [0.51, 2.9, 1.74], "O106": [1.18, 3.71, 0.01], "Al219": [-1.74, 1.27, 3.23], "O238": [-3.17, 1.47, 2.25], "Si94": [3.71, -1.55, -1.78], "Si92": [-1.6, 3.72, -2.01], "Si88": [2.51, 2.35, -3.09], "O225": [-0.33, 4.34, 2.23], "O251": [0.36, 3.55, 4.55], "Si87": [-0.24, 5.17, -3.2]}}, "run_times": ["r²SCAN relaxation in our DFT code (255 atoms): 63 s on 16 vCPUs (AMD EPYC).", "r²SCAN single point with a search for lower states in our DFT code, 5 runs (254 to 256 atoms): 102 to 215 s each on 16 vCPUs (AMD EPYC, Intel Xeon).", "sketches of the reaction's routes from a model of springs: 3 s on 2 vCPUs (AMD EPYC).", "searches for saddles and their ends with a learned potential, and not DFT (256 atoms): 40 s on one shared H100.", "r²SCAN single point in our DFT code, 4 runs (256 atoms): 40 to 88 s each on 16 vCPUs (AMD EPYC, Intel Xeon).", "r²SCAN relaxation of a reaction's end in our DFT code, 7 runs (254 to 256 atoms): 69 to 652 s each on 16 vCPUs (AMD EPYC, AMD EPYC 9755, Intel Xeon).", "r²SCAN elastic band in our DFT code (256 atoms): 1,375 s on 16 vCPUs (Intel Xeon).", "HSE06 relaxation in our DFT code (255 atoms): 289 s on 16 vCPUs (AMD EPYC).", "HSE06 single point with a search for lower states in our DFT code, 4 runs (255 to 256 atoms): 433 to 911 s each on 32 vCPUs (AMD EPYC, Intel Xeon).", "HSE06 relaxation of a reaction's end in our DFT code, 2 runs (256 atoms): 293 to 373 s each on 16 vCPUs (AMD EPYC, Intel Xeon).", "HSE06 elastic band in our DFT code (256 atoms): 3,492 s on 32 vCPUs (AMD EPYC 9755).", "HSE06 relaxation of a reaction's end in our DFT code (254 atoms): 19 s on one H200.", "HSE06 single point with a search for lower states in our DFT code (254 atoms): 30 s on one H200.", "HISS single point with a search for lower states in our DFT code, 4 runs (255 to 256 atoms): 512 to 3,096 s each on 32 vCPUs (AMD EPYC, Intel Xeon).", "HISS single point with a search for lower states in our DFT code (254 atoms): 47 s on one H200.", "r²SCAN displacements of hydrogen in our DFT code, 3 runs (256 atoms): 262 to 777 s each on 16 vCPUs (AMD EPYC, Intel Xeon)."]}